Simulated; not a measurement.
{"formula": "WS2", "space_group": "P6_3/mmc", "property": "electric field gradients and quadrupole couplings", "method": {"name": "r²SCAN+rVV10", "program": "dft", "known_error": "In our tests on 74 crystals, 83 quadrupole couplings of various elements lay typically 10% from the measured ones, and within 25% four times in five, though small ones can be far off."}, "notes": ["The gradients are for atoms at rest. Vzz is the tensor's principal value of largest size. A coupling is the size of eQVzz/h, for the isotope's tabulated quadrupole moment Q (Stone, IAEA, INDC(NDS)-0833, 2021).", "Spin–orbit coupling is left out, which can move the gradients at and beside W. In our tests it moved some heavy elements' by next to nothing, and Bi's in Bi₂Se₃ by over half.", "We haven't compared a gradient at W with measurement, so the known error doesn't cover it.", "The remaining notes are on the crystal's structure and ground state.", "A crystal with this formula and space group has been made, but this one began from another, predicted structure, and needn't have the same arrangement of atoms.", "The gap in r²SCAN+rVV10 is typically 20 to 30% too narrow, by our tests."], "structure": {"cell": {"a": 3.173, "c": 12.623}, "sites": [["W", "2b", 0, 0, 0.25], ["S", "4f", "1/3", "2/3", 0.1263]], "relaxed_in": "r²SCAN+rVV10", "starting_structure": "a calculated one from the Open Quantum Materials Database"}, "values": {"sites": {"W": {"Vzz_1e21_V_per_m2": -17.6, "asymmetry": 0.0}, "S": {"Vzz_1e21_V_per_m2": -4.83, "asymmetry": 0.0, "Vzz_axis": "along c", "isotope": "33S", "quadrupole_coupling_size_MHz": 8.11, "highest_NQR_line_MHz": 4.05}}}, "ground_state": {"method": "r²SCAN+rVV10", "program": "dft", "energy_above_hull_meV_per_atom": 6, "magnetic_order": "none"}, "notes_on_the_results": {"notes": ["By Löwdin's projections, S's p orbital along the axis of Vzz holds 1.56 electrons, and the two across it 1.40 each on average. These counts move charge from anions to cations, so they compare only between sites with like neighbours, and to about 0.03 electron. In our tests an imbalance of under 0.2 electron followed the gradient poorly.", "The remaining notes are on the crystal's structure and ground state.", "The crystal lies 6 meV per atom above another structure of this formula, a measured one (COD 9012191) in space group P6_3/mmc too but with its atoms arranged differently."]}, "run_times": {"this_property": ["r²SCAN+rVV10 single point with electric field gradients (6 atoms, 432 k-points): 6 s on 4 vCPUs (AMD EPYC).", "r²SCAN+rVV10 single point (6 atoms, 432 k-points): 4 s on 4 vCPUs (AMD EPYC).", "Together these used 40 vCPU-seconds."]}}